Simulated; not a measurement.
{"material": "Cmcm SrSn(111) on Cmcm LaRh(010)", "family": "joints between two conductors", "design": {"substrate": "LaRh", "film": "SrSn", "fit": 1}, "method": "One abrupt interface between two stoichiometric slabs in vacuum, at 0 K, with the film strained to the substrate. Indices are on the axes of each space group's standard setting. Each crystal was relaxed beforehand in r²SCAN+rVV10 in VASP. The learned potential PET-MAD ranked its faces and endings, and with D3 chose the arrangement, and but for magnetic metals and some other magnets set the film's thinning and inner displacements and each slab's far face, which DFT holds as they are. r²SCAN+rVV10 in our DFT code (PAW, 480 eV, dipole correction) relaxed up to 6 Å on each side of the interface, and the same atoms of each slab alone, for up to three pairs of endings. The values are those of the pair with the highest work of separation less the cost of its two cuts, which is the potential's less what the bare slabs gain in DFT.", "check_against_measurements": {"summary": "The works were compared with published values for 30 pairs. The 6 pairs of solid elements, whose values rest on estimated surface energies, were 0.27 J/m² off (root mean square), but the 24 of a metal on a carbide, nitride or boride, mostly measured as liquid drops and then raised by 28% (the median by which the solid metals' calculated surface energies exceed their liquids' measured surface tensions), were 1.3 J/m² too high on average, and their differences hardly beat predicting none (1.15 against 1.26 J/m²). The work functions of 41 faces, nearly all of elements, were 0.31 eV off, and 0.11 eV too low on average. Works between other compounds, and the distance, are unchecked. About a fifth of the library was added after this comparison: most of its magnets, ordered alloys and semimetals, every crystal of over 24 atoms, and those with Pr, Nd or a noble gas.", "properties": {"work of separation": {"bar": "missed, with an error in a change of 1.18 J/m², against a bar of 0.45 and 1.44 for predicting no change", "least_change_taken_as_resolved": "1.45 J/m²"}, "contact potential": {"bar": "missed, with an error in a change of 0.41 eV, against a bar of 0.30 and 0.82 for predicting no change", "least_change_taken_as_resolved": "0.45 eV"}}}, "warnings": ["Nothing tests how far the two crystals would react in time, or whether this interface could be grown. Other faces, endings or oxygen contents can give very different values."], "substrate": {"formula": "LaRh", "space_group": "Cmcm", "lattice_lengths_A": [3.966, 11.513, 4.098], "face": "(010)", "cells_in_the_ending": 1, "outer_planes_before_relaxing": "La, Rh at 0.6 Å, Rh at 2.6 Å", "on_the_relaxed_bare_face": "each element's outermost atom lies at a depth of 0.0 Å for La and 0.6 Å for Rh", "bare_work_function_eV": 2.85}, "film": {"formula": "SrSn", "space_group": "Cmcm", "lattice_lengths_A": [5.071, 12.067, 4.5], "face": "(111)", "cells_in_the_ending": 1, "outer_planes_before_relaxing": "SrSn, SrSn at 1.0 Å", "on_the_relaxed_bare_face": "each element's outermost atom lies at a depth of 0.0 Å for Sn and 0.1 Å for Sr", "note": "The lattice lengths are the unstrained crystal's, and the bare levels the strained film's.", "bare_work_function_eV": 3.44}, "fit": "3 cells of SrSn(111) on 8 of LaRh(010), with [11-2] along [100], in 130.0 Å² and 112 atoms; the film is strained by +3.2% and −1.1% in the plane and −0.4% along its normal", "values": {"work_of_separation_J_per_m2": 1.14, "shortest_distance_across_A": 2.77, "contact_potential_eV": 0.6}, "standard_errors": {}, "definitions": {"work_of_separation_J_per_m2": "The energy to part the interface into two relaxed slabs, with the film still strained.", "shortest_distance_across_A": "The shortest distance between an atom of the substrate and one of the film.", "contact_potential_eV": "The film's work function less the substrate's, on the bare faces that join."}, "search": ["the learned potential PET-MAD, with D3's dispersion, relaxed 32 placings, and has a work of separation of 1.31 J/m² for this one", "LaRh ends, before relaxing and in one cell of its face, in La, Rh at 0.6 Å, Rh at 2.6 Å", "SrSn ends, before relaxing and in one cell of its face, in SrSn, SrSn at 1.0 Å"], "other_endings": [], "bonding": "shortest distance across 2.77 Å (Sn–Rh, the film's atom first); contacts within 1.17 times their covalent radii and 0.7 Å of both atoms' shortest: Sn–Rh 3.1 per nm² at 2.77–3.16 Å, Sn–La 5.4 per nm² at 3.10–3.63 Å, Sr–Rh 3.8 per nm² at 3.25–3.61 Å, Sr–La 6.9 per nm² at 3.45–4.18 Å", "structure": {"cell_A": [[-7.932, 0.0, 0.0], [-3.966, -16.391, 0.0], [0.0, 0.0, 35.84]], "symbols": "La Rh Rh La La Rh Rh La La Rh Rh La La Rh Rh La La Rh Rh La La Rh Rh La La Rh Rh La La Rh Rh La La Rh Rh La La Rh Rh La La Rh Rh La La Rh Rh La La Rh Rh La La Rh Rh La La Rh Rh La La Rh Rh La Sn Sr Sr Sn Sn Sr Sr Sn Sn Sr Sr Sn Sn Sr Sr Sn Sn Sr Sr Sn Sn Sr Sr Sn Sn Sr Sr Sn Sn Sr Sr Sn Sn Sr Sr Sn Sn Sr Sr Sn Sn Sr Sr Sn Sn Sr Sr Sn", "substrate_atoms": 64, "positions_from_the_learned_potential_A": [[-5.95, -11.27, 7.03], [-3.98, -9.22, 7.61], [-7.93, -11.27, 9.61], [-5.95, -9.22, 10.14], [-7.89, -11.25, 12.58], [-5.98, -9.07, 13.28], [-5.89, -11.3, 15.15], [-3.96, -9.16, 15.47], [-5.95, -7.17, 7.03], [-3.98, -5.12, 7.61], [-7.93, -7.17, 9.61], [-5.95, -5.12, 10.14], [-7.92, -7.18, 12.61], [-5.96, -5.08, 13.29], [-6.12, -7.1, 15.68], [-3.97, -5.16, 15.8], [-5.95, -3.07, 7.03], [-3.98, -1.03, 7.61], [-7.93, -3.07, 9.61], [-5.95, -1.02, 10.14], [-7.92, -3.04, 12.65], [-5.96, -1.14, 13.31], [-6.14, -3.15, 15.78], [-4.01, -1.13, 15.6], [-9.92, -11.27, 7.03], [-7.94, -9.22, 7.61], [-3.97, -11.27, 9.61], [-9.92, -9.22, 10.14], [-3.97, -11.28, 12.58], [-9.88, -9.3, 13.12], [-9.96, -11.3, 15.24], [-7.96, -9.33, 15.76], [-1.99, -7.17, 7.03], [-7.94, -5.12, 7.61], [-3.97, -7.17, 9.61], [-1.99, -5.12, 10.14], [-4.01, -7.14, 12.61], [-2.07, -5.14, 13.09], [-2.01, -7.28, 15.19], [-8.17, -5.15, 15.45], [-1.99, -3.07, 7.03], [-7.94, -1.03, 7.61], [-3.97, -3.07, 9.61], [-1.99, -1.02, 10.14], [-4.0, -3.09, 12.63], [-1.96, -0.96, 13.15], [-2.01, -3.01, 15.17], [-7.84, -0.87, 15.8], [-5.95, -15.36, 7.03], [-3.98, -13.32, 7.61], [-7.93, -15.37, 9.61], [-5.95, -13.31, 10.14], [-7.94, -15.37, 12.63], [-5.92, -13.38, 13.13], [-5.97, -15.38, 15.26], [-3.9, -13.39, 15.62], [-9.92, -15.36, 7.03], [-7.94, -13.32, 7.61], [-3.97, -15.37, 9.61], [-9.92, -13.31, 10.14], [-3.92, -15.39, 12.59], [-9.88, -13.28, 13.13], [-9.81, -15.25, 15.23], [-7.78, -13.19, 15.64], [-4.13, -10.88, 28.81], [-9.57, -13.19, 28.65], [-5.53, -14.11, 28.0], [-6.88, -10.92, 27.86], [-10.73, -14.41, 25.64], [-4.19, -11.2, 25.43], [-8.05, -12.21, 24.75], [-5.52, -14.49, 24.55], [-5.28, -12.46, 22.42], [-10.72, -14.81, 22.28], [-2.61, -10.32, 21.43], [-8.04, -12.61, 21.37], [-11.81, -16.13, 19.21], [-5.34, -12.77, 19.07], [-5.32, -8.39, 18.55], [-10.57, -10.93, 17.94], [-8.1, -5.41, 28.81], [-5.61, -7.72, 28.65], [-9.49, -8.65, 28.0], [-2.92, -5.45, 27.86], [-6.76, -8.95, 25.64], [-8.16, -5.74, 25.43], [-4.08, -6.74, 24.75], [-9.48, -9.03, 24.55], [-9.24, -7.03, 22.34], [-6.76, -9.36, 22.26], [-6.6, -4.88, 21.52], [-4.06, -7.2, 21.38], [-7.89, -10.65, 19.11], [-9.36, -7.37, 18.75], [-1.36, -2.92, 18.4], [-6.44, -5.15, 18.02], [-8.1, -16.34, 28.81], [-1.64, -2.26, 28.65], [-5.53, -3.19, 28.0], [-10.85, -16.38, 27.86], [-2.8, -3.48, 25.64], [-4.19, -0.28, 25.43], [-8.05, -1.28, 24.75], [-5.52, -3.56, 24.55], [-5.3, -1.53, 22.38], [-2.77, -3.87, 22.28], [-6.58, -15.78, 21.45], [-8.06, -1.77, 21.37], [-3.84, -5.09, 19.31], [-5.35, -1.98, 18.96], [-9.32, -14.09, 18.6], [-6.5, -15.81, 17.95]], "relaxed_positions_A": [[-5.95, -11.27, 7.03], [-3.98, -9.22, 7.61], [-7.93, -11.27, 9.61], [-5.95, -9.22, 10.14], [-7.91, -11.27, 12.63], [-6.01, -9.1, 13.33], [-5.86, -11.31, 15.2], [-3.93, -9.18, 15.58], [-5.95, -7.17, 7.03], [-3.98, -5.12, 7.61], [-7.93, -7.17, 9.61], [-5.95, -5.12, 10.14], [-7.92, -7.21, 12.65], [-5.94, -5.09, 13.41], [-6.08, -7.16, 15.71], [-3.92, -5.16, 15.88], [-5.95, -3.07, 7.03], [-3.98, -1.03, 7.61], [-7.93, -3.07, 9.61], [-5.95, -1.02, 10.14], [-7.92, -3.03, 12.7], [-5.97, -1.12, 13.39], [-6.09, -3.15, 15.86], [-3.99, -1.14, 15.71], [-9.92, -11.27, 7.03], [-7.94, -9.22, 7.61], [-3.97, -11.27, 9.61], [-9.92, -9.22, 10.14], [-3.95, -11.29, 12.64], [-9.9, -9.29, 13.23], [-9.91, -11.33, 15.34], [-7.94, -9.34, 15.85], [-1.99, -7.17, 7.03], [-7.94, -5.12, 7.61], [-3.97, -7.17, 9.61], [-1.99, -5.12, 10.14], [-4.02, -7.14, 12.67], [-2.06, -5.14, 13.17], [-2.02, -7.27, 15.26], [-8.16, -5.17, 15.52], [-1.99, -3.07, 7.03], [-7.94, -1.03, 7.61], [-3.97, -3.07, 9.61], [-1.99, -1.02, 10.14], [-4.0, -3.1, 12.69], [-1.96, -0.96, 13.28], [-2.01, -3.01, 15.25], [-7.81, -0.87, 15.89], [-5.95, -15.36, 7.03], [-3.98, -13.32, 7.61], [-7.93, -15.37, 9.61], [-5.95, -13.31, 10.14], [-7.93, -15.37, 12.7], [-5.91, -13.37, 13.23], [-5.94, -15.39, 15.37], [-3.88, -13.41, 15.75], [-9.92, -15.36, 7.03], [-7.94, -13.32, 7.61], [-3.97, -15.37, 9.61], [-9.92, -13.31, 10.14], [-3.94, -15.39, 12.65], [-9.89, -13.29, 13.25], [-9.81, -15.25, 15.31], [-7.72, -13.18, 15.77], [-4.14, -10.82, 28.95], [-9.58, -13.13, 28.79], [-5.54, -14.05, 28.14], [-6.89, -10.86, 28.0], [-10.74, -14.35, 25.78], [-4.2, -11.15, 25.57], [-8.06, -12.15, 24.89], [-5.53, -14.43, 24.69], [-5.31, -12.43, 22.54], [-10.76, -14.79, 22.37], [-2.65, -10.29, 21.55], [-8.08, -12.57, 21.51], [-11.83, -16.14, 19.32], [-5.36, -12.74, 19.17], [-5.33, -8.35, 18.65], [-10.56, -10.94, 18.03], [-8.11, -5.35, 28.95], [-5.61, -7.67, 28.79], [-9.5, -8.59, 28.14], [-2.92, -5.39, 28.0], [-6.77, -8.89, 25.78], [-8.17, -5.68, 25.57], [-4.09, -6.69, 24.89], [-9.49, -8.97, 24.69], [-9.26, -6.99, 22.48], [-6.79, -9.34, 22.35], [-6.62, -4.84, 21.64], [-4.08, -7.16, 21.5], [-7.9, -10.65, 19.24], [-9.37, -7.37, 18.83], [-1.34, -2.92, 18.48], [-6.44, -5.11, 18.09], [-8.11, -16.28, 28.95], [-1.65, -2.2, 28.79], [-5.54, -3.13, 28.14], [-10.86, -16.32, 28.0], [-2.81, -3.43, 25.78], [-4.2, -0.22, 25.57], [-8.06, -1.22, 24.89], [-5.53, -3.5, 24.69], [-5.33, -1.49, 22.52], [-2.8, -3.84, 22.4], [-6.61, -15.73, 21.56], [-8.09, -1.73, 21.51], [-3.87, -5.08, 19.43], [-5.34, -1.95, 19.1], [-9.33, -14.08, 18.69], [-6.5, -15.76, 18.05]], "largest_force_eV_per_A": 0.02}, "run_times": ["structure search with the learned potential PET-MAD and D3 (112 atoms): 159 s on 16 vCPUs (AMD EPYC).", "r²SCAN+rVV10 relaxation of a slab in our DFT code, 3 runs (48 to 112 atoms): 53 to 373 s each on 16 vCPUs (AMD EPYC).", "r²SCAN+rVV10 single point of a slab in our DFT code, 3 runs (48 to 112 atoms): 32 to 217 s each on 16 vCPUs (AMD EPYC, Intel Xeon)."]}